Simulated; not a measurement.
{"formula": "Ba2Au3InAl4", "space_group": "P-4m2", "property": "Bader charges", "method": {"name": "r²SCAN, with Bader's analysis of the density", "program": "our DFT code", "known_error": "In our tests on over 100 crystals, our DFT code's and VASP's mean charges of an element differed by 0.01 e in the median, and by about 0.3 e at most, in perchlorates, where our DFT code's match a calculation with all the electrons."}, "notes": ["Sites are numbered by element in the order of the structure's list, and are given only where an element's atoms differ by 0.05 e or more.", "A Bader charge is not an oxidation state: in a salt it's usually smaller, and in an alloy it also counts how the atoms share the space.", "Our own script averages the atoms' charges, and gives any maximum of the density on a bond between two like atoms of a non-metal or metalloid to those atoms.", "Electrons between the atoms, as in an electride, count as an atom's unless the density has a maximum there.", "The values leave out spin–orbit coupling."], "structure": {"cell": {"a": 4.609, "c": 11.003}, "sites": [["Ba", "2g", 0, 0.5, 0.2539], ["Au", "1a", 0, 0, 0], ["Au", "2g", 0, 0.5, 0.6188], ["In", "1b", 0.5, 0.5, 0], ["Al", "1c", 0.5, 0.5, 0.5], ["Al", "1d", 0, 0, 0.5], ["Al", "2g", 0, 0.5, 0.8588]], "relaxed_in": "r²SCAN", "starting_structure": "a calculated one from the Alexandria database"}, "values": {"mean_charges_e": {"Ba": 1.24, "Au": -2.2, "In": -0.57, "Al": 1.17}, "charges_of_unlike_sites_e": {"Au1": -1.55, "Au2": -2.52, "Al1": 1.44, "Al2": 1.43, "Al3": 0.91}, "mean_basin_volumes_Å3": {"Ba": 25.7, "Au": 34.5, "In": 27.1, "Al": 13.0}}, "ground_state": {"method": "r²SCAN", "program": "our DFT code", "energy_above_hull_meV_per_atom": 54, "magnetic_order": "none"}, "run_times": {"this_property": ["Our DFT code, r²SCAN single point with Bader charges (10 atoms, 384 k-points): 22 s on 4 vCPUs (AMD EPYC)."]}}